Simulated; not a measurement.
{"formula": "Cd3ZnTe4", "space_group": "P-43m", "property": "Seebeck coefficient against doping and temperature", "of": {"carriers": "electrons"}, "method": {"name": "Boltzmann equation at a constant relaxation time, on r²SCAN's bands with spin–orbit coupling and without rVV10", "program": "The DFT code and BoltzTraP2 26.3.1"}, "notes": ["BoltzTraP2 interpolated the bands from 58 k-points that symmetry leaves distinct, and misses further points near the edges by about 1 meV.", "Each mass is that of one parabolic band with as many electrons and the same conductivity or Seebeck coefficient.", "While one sign of carrier conducts, the coefficient depends on how the relaxation time changes with energy, and not on its length. The second set of values has scattering in proportion to the density of states, which in doped crystals missed measurements by more, nearly always falling short, and sometimes had the wrong sign.", "The highest power factor is sought among the dopings of 10¹⁷ to 10²¹ per cm³ that give the coefficient the carriers' own sign, and leave the Fermi level within 0.5 eV of the gap.", "Doping only moves the Fermi level in the static crystal's bands, which is crude at 10²¹ per cm³. Phonon drag and polarons are left out, and whether the crystal can be so doped or so heated isn't calculated.", "The remaining notes are on the crystal's structure and ground state.", "The gap in r²SCAN+rVV10 is typically 20 to 30% too narrow, by our tests.", "With spin–orbit coupling a gap in r²SCAN+rVV10 is usually too narrow, so it needn't be nearer the real one than the gap without."], "caution": "Some of these results are doubtful; see the notes after them.", "values": {"net_doping_per_cm3": [1e+18, 1e+19, 1e+20, 1e+21], "seebeck_coefficient_microvolt_per_K": {"300 K": [-201, -66, null, null], "600 K": [-290, -123, null, null], "900 K": [-348, -169, null, null]}, "seebeck_coefficient_with_scattering_by_density_of_states_microvolt_per_K": {"300 K": [-150, -32, null, null], "600 K": [-230, -70, null, null], "900 K": [-282, -105, null, null]}, "conductivity_over_relaxation_time_1e18_per_ohm_m_s": {"300 K": [0.27, 2.3, null, null], "600 K": [0.24, 2.1, null, null], "900 K": [0.22, 2.0, null, null]}, "undoped_seebeck_coefficient_microvolt_per_K": {"600 K": -618, "900 K": -401}, "undoped_seebeck_coefficient_with_scattering_by_density_of_states_microvolt_per_K": {"600 K": -888, "900 K": -589}, "undoped_conductivity_over_relaxation_time_1e18_per_ohm_m_s": {"600 K": 0.00011, "900 K": 0.0063}, "undoped_carriers_of_each_sign_per_cm3": {"600 K": 380000000000000.0, "900 K": 2.4e+16}, "fermi_level_above_the_conduction_band_bottom_eV": {"300 K": [0.02, 0.15, null, null], "600 K": [-0.04, 0.14, null, null], "900 K": [-0.12, 0.1, null, null]}, "conductivity_mass_in_electron_masses": {"300 K": [0.11, 0.12, null, null], "600 K": [0.12, 0.13, null, null], "900 K": [0.13, 0.14, null, null]}, "seebeck_mass_in_electron_masses": {"300 K": [0.097, 0.1, null, null], "600 K": [0.1, 0.11, null, null], "900 K": [0.11, 0.11, null, null]}, "highest_power_factor_over_relaxation_time_1e10_W_per_m_K2_s": {"300 K": 1.2, "600 K": 3.3, "900 K": 5.9}, "doping_at_that_power_factor_per_cm3": {"300 K": 3e+18, "600 K": 8e+18, "900 K": 2e+19}, "seebeck_coefficient_at_that_power_factor_microvolt_per_K": {"300 K": -136, "600 K": -137, "900 K": -133}, "gap_of_these_bands_eV": 1.07}, "structure": {"cell": {"a": 6.406}, "sites": [["Cd", "3c", 0, 0.5, 0.5], ["Zn", "1a", 0, 0, 0], ["Te", "4e", 0.2393, 0.2393, 0.2393]], "relaxed_in": "r²SCAN+rVV10", "starting_structure": "an ordered model of a disordered alloy, made by putting other elements into a structure from the Materials Project or the Crystallography Open Database and relaxing it with the learned potential PET-OMat"}, "ground_state": {"method": "r²SCAN+rVV10", "program": "dft", "energy_above_hull_meV_per_atom": 8, "magnetic_order": "none"}, "notes_on_the_results": {"notes": ["The bands have a gap of 1.07 eV, against a gap of 1.33 eV without spin–orbit coupling.", "Within 0.3 eV of their bottom, the conduction bands have minima at Γ (one valley).", "The undoped values hang on the gap, and the coefficient above all on the assumption that electrons and holes have the same relaxation time. At 600 and 900 K they hold only for a perfect crystal, since a real one's defects can outnumber so few carriers. At 600 K the coefficient can be tens of μV/K off, since the sums count no state over 18 kT from the Fermi level. At 300 K the gap is too wide for the sums to give them.", "A null Seebeck coefficient at one doping is where the Fermi level would lie over 0.5 eV beyond the gap, which wasn't calculated."], "on_the_method": {"known_error": "In our only tests with gaps over 1 eV in r²SCAN, on three oxides and TiCoSb, whose gaps reach 2.2 eV, it fell short of all 14 measured coefficients, typically by a third."}}, "run_times": {"this_property": ["r²SCAN single point, 2 runs (8 atoms): 6 s (32 k-points) and 8 s (128 k-points) on 4 vCPUs (AMD EPYC).", "r²SCAN single point with band energies, 2 runs (8 atoms, 32 k-points): 8 s (bands at 19 k-points) and 8 s (bands at 8 k-points) on 4 vCPUs (AMD EPYC).", "r²SCAN+SOC single point with band energies, 2 runs (8 atoms, 32 k-points): 25 s (bands at 14 k-points) and 29 s (bands at 10 k-points) on 4 vCPUs (AMD EPYC).", "r²SCAN+SOC single point with band energies, 2 runs (8 atoms, 32 k-points): 13 s (bands at 16 k-points) and 21 s (bands at 46 k-points) on 16 vCPUs (AMD EPYC).", "BoltzTraP2, band interpolation and Boltzmann transport (8 atoms, 16 bands, 58 irreducible k-points): 6 s on 4 vCPUs (AMD EPYC).", "BoltzTraP2, band interpolation and search for valleys (8 atoms, 16 bands, 58 irreducible k-points): 5 s on 4 vCPUs (AMD EPYC).", "Together these used 15 vCPU-minutes."]}}